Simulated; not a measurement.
{"formula": "CsNaSb2", "space_group": "Pnma", "property": "Bader charges", "method": {"name": "r²SCAN+rVV10, with Bader's analysis of the density", "program": "our DFT code", "known_error": "In our tests on over 100 crystals, our DFT code's and VASP's mean charges of an element differed by 0.01 e in the median, and by about 0.3 e at most, in perchlorates, where our DFT code's match a calculation with all the electrons."}, "notes": ["A Bader charge is not an oxidation state: in a salt it's usually smaller, and in an alloy it also counts how the atoms share the space.", "Our own script averages the atoms' charges, and gives any maximum of the density on a bond between two like atoms of a non-metal or metalloid to those atoms.", "Electrons between the atoms, as in an electride, count as an atom's unless the density has a maximum there.", "The values leave out spin–orbit coupling."], "structure": {"cell": {"a": 10.263, "b": 4.454, "c": 13.211}, "sites": [["Cs", "4c", 0.0919, 0.25, 0.1173], ["Na", "4c", 0.0185, 0.25, 0.6265], ["Sb", "4c", 0.2007, 0.25, 0.4313], ["Sb", "4c", 0.2152, 0.25, 0.8104]], "relaxed_in": "r²SCAN+rVV10", "starting_structure": "a calculated one from the Alexandria database"}, "values": {"mean_charges_e": {"Cs": 0.69, "Na": 0.81, "Sb": -0.75}, "mean_basin_volumes_Å3": {"Cs": 39.9, "Na": 11.6, "Sb": 49.7}}, "ground_state": {"method": "r²SCAN+rVV10", "program": "our DFT code", "energy_above_hull_meV_per_atom": 43, "magnetic_order": "none"}, "run_times": {"this_property": ["Our DFT code, r²SCAN+rVV10 single point with Bader charges (16 atoms, 162 k-points): 36 s on 16 vCPUs (Intel Xeon)."]}}